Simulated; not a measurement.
{"formula": "RbPaVO4", "space_group": "Imma", "property": "magnetic ground state among collinear orders", "method": {"name": "r²SCAN+U (U = 1 eV on V)", "program": "dft", "known_error": "On oxides and halides with a U in our tests, it told rightly whether a magnet has a net moment or is an antiferromagnet in 158 of 184, missed measured ordered moments by 0.3 μB on average, and gave an order to 10 of 11 that really have none."}, "notes": ["The moments are spins alone, and a site's is that within a sphere whose radius is about 0.4 of its atom's shortest bond.", "The values with spin–orbit coupling rest on a further run, with no atom moved and the spins started along c. All the others leave it out.", "Few compounds of Pa have been made, so a missing competing phase is likelier than usual.", "In our tests on oxides, the gap in r²SCAN with a U missed measured ones by 0.5 eV on average, and was about as often too wide as too narrow."], "caution": "Some of these results are doubtful; see the notes after them.", "values": {"magnetic_order": "antiferromagnetic", "kind_of_order_is_decided_in_this_method": false, "net_moment_μB_per_formula_unit": 0.0, "site_moments_μB": {"V": [2.25, -2.25]}, "with_spin_orbit": {"sizes_of_spin_moments_μB": {"V": 2.25}}, "without_it_on_the_same_k_points": {"sizes_of_spin_moments_μB": {"V": 2.25}}, "list_of_orders": [{"order": "the ground state's order (spins opposed in none of the V–V pairs at 3.63 Å, all at 5.69 Å and none at 7.29 Å)", "energy_meV_per_magnetic_atom": -0.5}, {"order": "spins opposed in none of the V–V pairs at 3.63 Å, half at 5.69 Å and all at 7.29 Å", "energy_meV_per_magnetic_atom": -0.3}, {"order": "spins opposed in half of the V–V pairs at 3.63 Å, half at 5.69 Å and all at 7.29 Å", "energy_meV_per_magnetic_atom": -0.1}, {"order": "spins opposed in half of the V–V pairs at 3.63 Å, half at 5.69 Å and none at 7.29 Å", "energy_meV_per_magnetic_atom": 0.0}, {"order": "parallel spins", "energy_meV_per_magnetic_atom": 0}, {"order": "spins opposed in all of the V–V pairs at 3.63 Å, all at 5.69 Å and none at 7.29 Å", "energy_meV_per_magnetic_atom": 0.0}]}, "structure": {"cell": {"a": 7.255, "b": 7.29, "c": 8.747}, "sites": [["Rb", "4e", 0, 0.25, 0.6146], ["Pa", "4a", 0, 0, 0], ["V", "4c", 0.25, 0.25, 0.25], ["O", "8h", 0, 0.0641, 0.234], ["O", "8i", 0.1818, 0.25, 0.0052]], "relaxed_in": "r²SCAN+U (U = 1 eV on V)", "starting_structure": "a calculated one from the Alexandria database"}, "ground_state": {"method": "r²SCAN+U", "program": "dft", "energy_above_hull_meV_per_atom": 217}, "notes_on_the_results": {"notes": ["By their coarse meshes of k-points, the list's energies can be several meV off.", "The lowest orders that were compared lie within 1 meV per magnetic atom of each other, so in this method the crystal would order only below about 10 K, if at all, unless other pairs of spins couple more strongly.", "The magnetic order is undecided, since the lowest states are too close to rank with confidence. One of them has a net moment of 3.0 μB per formula unit, and the values are for another. Spins are parallel out to 3.63 Å, and opposed in all of the V–V pairs at 5.69 Å and in all at 6.75 Å. The spins form alternating (001) layers, 4.4 Å apart.", "This is the lowest state found from nine collinear starts. The list's distances and energies, per V, are from rougher runs with fewer k-points, on the structure relaxed from parallel spins. With the full k-points, and relaxed only where that promised a gain, this state lies 0.4 meV per V below parallel spins. Relaxing this order promised next to no gain, so its structure is the one to which the parallel start relaxed. The gap depends on the order: in r²SCAN+U and on the same k-points, another state, with a net moment of 3.0 μB per formula unit, has a gap that is 0.06 eV narrower. In the rougher runs, an opposed order at +0.4 meV per V has a gap in r²SCAN+U that is 0.20 eV wider than parallel spins'. The list leaves out further states, from +0.4 up."]}}